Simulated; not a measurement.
{"formula": "CrTi6O12", "space_group": "P-1", "property": "Bader charges", "method": {"name": "r²SCAN+U (U = 1 eV on Cr and 1.4 eV on Ti), with Bader's analysis of the density", "program": "our DFT code", "known_error": "In our tests on over 100 crystals, our DFT code's and VASP's mean charges of an element differed by 0.01 e in the median, and by about 0.3 e at most, in perchlorates, where our DFT code's match a calculation with all the electrons."}, "notes": ["Sites are numbered by element in the order of the structure's list, and are given only where an element's atoms differ by 0.05 e or more.", "A Bader charge is not an oxidation state: in a salt it's usually smaller, and in an alloy it also counts how the atoms share the space.", "Our own script averages the atoms' charges, and gives any maximum of the density on a bond between two like atoms of a non-metal or metalloid to those atoms.", "The remaining notes are on the crystal's structure and ground state.", "In our tests on oxides, the gap in r²SCAN with a U missed measured ones by 0.5 eV on average, and was about as often too wide as too narrow.", "r²SCAN+U can choose the wrong magnetic order, or give one to a crystal that really has none.", "With a U, an order of the d orbitals can distort a crystal far more than it really does."], "structure": {"cell": {"a": 5.836, "b": 5.886, "c": 11.752, "alpha": 100.12, "beta": 99.38, "gamma": 100.09}, "sites": [["Cr", "1a", 0, 0, 0], ["Cr", "1b", 0, 0, 0.5], ["Ti", "2i", 0.1309, 0.3077, 0.3034], ["Ti", "2i", 0.1467, 0.3197, 0.8015], ["Ti", "2i", 0.3024, 0.614, 0.0695], ["Ti", "2i", 0.3044, 0.6122, 0.5599], ["Ti", "2i", 0.3827, 0.8596, 0.3506], ["Ti", "2i", 0.4004, 0.854, 0.8341], ["O", "2i", 0.0422, 0.9181, 0.3334], ["O", "2i", 0.0825, 0.8776, 0.8479], ["O", "2i", 0.0841, 0.3217, 0.4706], ["O", "2i", 0.0919, 0.3153, 0.9602], ["O", "2i", 0.173, 0.5803, 0.2154], ["O", "2i", 0.1901, 0.5595, 0.7039], ["O", "2i", 0.3158, 0.9319, 0.5358], ["O", "2i", 0.3195, 0.9572, 0.0645], ["O", "2i", 0.4101, 0.1764, 0.7837], ["O", "2i", 0.4291, 0.1807, 0.2971], ["O", "2i", 0.4319, 0.5909, 0.9074], ["O", "2i", 0.439, 0.5794, 0.4154]], "relaxed_in": "r²SCAN+U (U = 1 eV on Cr and 1.4 eV on Ti)", "starting_structure": "a calculated one from the Alexandria database"}, "values": {"mean_charges_e": {"Cr": 1.91, "Ti": 2.23, "O": -1.27}, "charges_of_unlike_sites_e": {"Ti1": 2.09, "Ti2": 2.37, "Ti3": 2.09, "Ti4": 2.34, "Ti5": 2.11, "Ti6": 2.36, "O1": -1.26, "O2": -1.25, "O3": -1.26, "O4": -1.27, "O5": -1.31, "O6": -1.28, "O7": -1.26, "O8": -1.24, "O9": -1.28, "O10": -1.28, "O11": -1.3, "O12": -1.27}, "mean_basin_volumes_Å3": {"Cr": 7.8, "Ti": 7.5, "O": 11.6}}, "ground_state": {"method": "r²SCAN+U", "program": "our DFT code", "energy_above_hull_meV_per_atom": 18, "magnetic_order": "ferromagnetic"}, "notes_on_the_results": {"notes": ["The remaining notes are on the crystal's structure and ground state.", "The crystal's relaxation began in space group R-3 with 19 atoms in the primitive cell, and didn't keep that symmetry."]}, "run_times": {"this_property": ["Our DFT code, r²SCAN+U single point with Bader charges (76 atoms, 50 k-points, spin-polarised): 7.4 min on 16 vCPUs (AMD EPYC)."]}}